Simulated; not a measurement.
{"formula": "Li3CrF6", "space_group": "Pna2_1", "property": "piezoelectric response", "method": {"name": "r²SCAN+U (U = 1 eV on Cr), from the Berry phases and stresses of strained cells, the Born charges and the vibrations at Γ, at 0 K, with those charges from Berry phases, and with the electronic permittivity in HSE06, in its magnetic order", "program": "dft", "known_error": "In our tests of r²SCAN on three crystals like wurtzite, d₃₃ was 2 to 20% from the measured one, and a soft crystal's coefficients, or those whose electrons' and atoms' parts largely cancel, can be much further off; none of those tests was on a magnet."}, "notes": ["Perturbation theory here doesn't take r²SCAN with spin, so the electronic permittivity, on which k² and g rest in part, is HSE06's. In our tests HSE06's electronic permittivity was 5% below the measured one in MnO, and 7 to 25% below PBEsol+U's in four oxides.", "The coefficients are the independent ones of one domain, in Voigt's notation, with x along a and y in the plane of a and b. e is for a held strain, and d for a free crystal. Both change sign in the inverted crystal.", "The remaining notes are on the crystal's structure and ground state.", "In our tests on five chlorides and bromides, the gap in r²SCAN with a U was up to 1.5 eV too narrow. We have tested no fluoride, whose gap may be several eV too narrow.", "r²SCAN+U can choose the wrong magnetic order, or give one to a crystal that really has none."], "caution": "Some of these results are doubtful; see the notes after them.", "structure": {"cell": {"a": 9.502, "b": 8.375, "c": 4.971}, "sites": [["Li", "4a", 0.1018, 0.0522, 0], ["Li", "4a", 0.1257, 0.6399, 0.4914], ["Li", "4a", 0.1489, 0.4492, 0.9971], ["Cr", "4a", 0.1286, 0.2606, 0.4977], ["F", "4a", 0.01, 0.4166, 0.6735], ["F", "4a", 0.0221, 0.256, 0.1716], ["F", "4a", 0.0229, 0.0923, 0.6529], ["F", "4a", 0.2299, 0.4398, 0.3516], ["F", "4a", 0.2395, 0.2666, 0.817], ["F", "4a", 0.249, 0.1111, 0.317]], "relaxed_in": "r²SCAN+U (U = 1 eV on Cr)", "starting_structure": "a calculated one from the Materials Cloud three-dimensional crystals database, as copied in the data set Massive Atomic Diversity"}, "values": {"largest_longitudinal_e_C_per_m2": 0.17, "largest_longitudinal_d_pC_per_N": 1.8, "largest_shear_d_pC_per_N": 3.9, "size_of_hydrostatic_d_pC_per_N": 1.0, "largest_longitudinal_g_mV_m_per_N": 27.9, "largest_thickness_coupling_k2_percent": 0.4, "largest_shear_thickness_coupling_k2_percent": 0.9, "largest_clamped_film_e31f_C_per_m2": 0.16, "largest_harvesting_figure_GPa": 0.4, "e_C_per_m2": {"e15": 0.03, "e24": -0.16, "e31": -0.06, "e32": -0.11, "e33": -0.01}, "d_pC_per_N": {"d15": 1.1, "d24": -3.9, "d31": -0.3, "d32": -0.9, "d33": 0.3}, "elastic_constants_GPa": {"C11": 87.4, "C12": 42.3, "C13": 34.3, "C22": 115, "C23": 44.1, "C33": 133, "C44": 41.0, "C55": 28.9, "C66": 32.4}}, "ground_state": {"method": "r²SCAN+U", "program": "dft", "energy_above_hull_meV_per_atom": 0, "magnetic_order": "antiferromagnetic", "kind_of_order_is_decided_in_this_method": false}, "notes_on_the_results": {"notes": ["The longitudinal e is largest in size along (x, y, z) = (0.00, 0.81, 0.59), at −0.17 C/m². Of that, 0.00 comes from the electrons with the atoms held, and −0.17 from the atoms' shifts.", "A plate's most nearly longitudinal thickness vibration has a coupling k² of up to 0.4%, with the plate's normal along (x, y, z) = (0.00, 0.83, 0.56). Along it, the static permittivity with the cell held is 7.3, and the stiffness against stretching is 122 GPa. A shear thickness vibration's k² is up to 0.9%, with the normal along b. Its motion is along (x, y, z) = (0.00, 0.00, 1.00), with an e of 0.16 C/m² in size and a stiffness at zero field of 41.0 GPa. The static permittivity along that normal is 7.4.", "In a film that its substrate holds in the plane, the transverse coefficient e₃₁,f, which is the charge on its faces for a stretch in the plane, is up to 0.16 C/m² in size, with the film's normal along (x, y, z) = (0.00, 0.86, 0.51). With that normal, e₃₁,f is +0.16 C/m² for a stretch along (x, y, z) = (0.00, −0.51, 0.86), against +0.02 for one across that. Of the +0.16, 0.00 comes from the electrons with the atoms held, and +0.16 from the atoms' shifts. The harvesting figure e₃₁,f²/ε is up to 0.40 GPa, with the normal along (x, y, z) = (0.00, 0.86, 0.51), where the film's relative permittivity is 7.3.", "In size, the largest longitudinal d is 1.8 pC/N, along (x, y, z) = (0.00, 0.83, 0.56). The largest voltage coefficient g of a plate with electrodes on its faces, which is d over the free crystal's permittivity, both along its normal, is 27.9 mV m/N, along (x, y, z) = (0.00, 0.82, 0.57). The largest shear coefficient of any cut is 3.9 pC/N in size, with the field along b, and the shear in a plane that contains the field. The hydrostatic coefficient, which is the polarisation that an equal pressure on all sides gives, is 1.0 pC/N in size. For a field along the polar axis, in whichever sense gives the larger result, the least of the three principal strain coefficients is −0.3 pC/N. That is no further from zero than its error of 0.8 pC/N, so its sign isn't settled.", "For comparison, the crystal was relaxed again and calculated wholly in PBEsol, with a U of 2.8 eV on Cr. Its volume there is 1.3% larger. Its gap on the k-mesh is then 3.81 eV. That gives a largest longitudinal e of 0.19 C/m² and d of 2.2 pC/N. That relaxation, and any run in PBEsol with phonons or Berry phases, count in this record's times, but not in its values.", "The remaining notes are on the crystal's structure and ground state.", "The magnetic order is undecided, since the lowest states are too close to rank with confidence."]}, "run_times": {"this_property": ["r²SCAN+U finite-difference Γ-point phonons with their ground state (40 atoms, 24 k-points, spin-polarised): 13 min on 16 vCPUs (AMD EPYC).", "r²SCAN+U single point with Berry-phase polarisation, 68 runs (40 atoms, 45 k-points, spin-polarised): 19 to 79 s each on 16 vCPUs, summing to 39 min.", "HSE06 single point (40 atoms, 12 k-points, spin-polarised): 85 s on 16 vCPUs (Intel Xeon).", "HSE06 DFPT permittivity and Born charges with their ground state (40 atoms, 12 k-points, further k-points of its own for the field's response, spin-polarised): 12 min on 32 vCPUs (Intel Xeon).", "PBEsol+U single point (40 atoms, 24 k-points, spin-polarised): 23 s on 4 vCPUs (AMD EPYC).", "PBEsol+U single point (40 atoms, 108 k-points, spin-polarised): 37 s on 16 vCPUs (Intel Xeon).", "PBEsol+U relaxation (40 atoms, 24 k-points, spin-polarised, 5 steps): 55 s on 16 vCPUs (AMD EPYC).", "PBEsol+U single point with band energies, 2 runs (40 atoms, 108 k-points, spin-polarised): 43 s (bands at 10 k-points) and 46 s (bands at 71 k-points) on 16 vCPUs.", "PBEsol+U DFPT Γ-point phonons, permittivity and Born charges with their ground state (40 atoms, 24 k-points, further k-points of its own for the field's response, spin-polarised): 5.7 min on 16 vCPUs (Intel Xeon).", "PBEsol+U single point with Berry-phase polarisation, 7 runs (40 atoms, 45 k-points, spin-polarised): 16 to 43 s each on 16 vCPUs (Intel Xeon), summing to 3.1 min.", "Together these used 24 vCPU-hours."]}}